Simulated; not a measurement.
{"formula": "CoNi2", "space_group": "C2/m", "property": "electric field gradients and quadrupole couplings", "method": {"name": "r²SCAN", "program": "our DFT code", "known_error": "In our tests on 74 crystals, none a known magnet or with a U, 83 quadrupole couplings lay typically 10% from the measured ones, but small ones can be far off, and in four salts with nearly degenerate d orbitals Fe's Mössbauer splittings were mostly 1.6 to 3 times too large."}, "notes": ["The gradients are for atoms at rest. Vzz is the tensor's principal value of largest size. A coupling is the size of eQVzz/h, for the isotope's tabulated quadrupole moment Q (Stone, IAEA, INDC(NDS)-0833, 2021). A site's number counts its element's sites in the structure's order.", "The gradients are those of the magnetic state, whose order, uneven filling of the orbitals or slight distortion can give a site a gradient or an asymmetry that the structure's symmetry forbids. Where it makes a site's atoms differ, the largest is given. An NQR line leaves out the hyperfine field of that order, which would split it.", "The remaining notes are on the crystal's structure and ground state.", "r²SCAN puts the magnetic metals Cr, Fe and Co too low in energy beside many of their compounds, so one that has been made can seem unstable, most of all where that element is among its competing phases.", "r²SCAN can give a metal moments that are too large, or that the real one lacks, and can choose the wrong order."], "caution": "Some of these results are doubtful; see the notes after them.", "values": {"sites": {"Co": {"Vzz_1e21_V_per_m2": 1.55, "asymmetry": 0.41, "Vzz_axis": "along a", "isotope": "59Co", "quadrupole_coupling_size_MHz": 15.7, "highest_NQR_line_MHz": 3.31}, "Ni1": {"Vzz_1e21_V_per_m2": -0.48, "asymmetry": 0.26, "isotope": "61Ni", "quadrupole_coupling_size_MHz": 1.9, "highest_NQR_line_MHz": 0.959}, "Ni2": {"Vzz_1e21_V_per_m2": -1.34, "asymmetry": 0.73, "isotope": "61Ni", "quadrupole_coupling_size_MHz": 5.26, "highest_NQR_line_MHz": 2.85}, "Ni3": {"Vzz_1e21_V_per_m2": 0.53, "asymmetry": 0.64, "isotope": "61Ni", "quadrupole_coupling_size_MHz": 2.08, "highest_NQR_line_MHz": 1.11}}}, "structure": {"cell": {"a": 8.197, "b": 2.445, "c": 7.018, "beta": 115.68}, "sites": [["Co", "4i", 0.3322, 0, 0.1676], ["Ni", "2a", 0, 0, 0], ["Ni", "2c", 0, 0, 0.5], ["Ni", "4i", 0.334, 0, 0.6672]], "relaxed_in": "r²SCAN", "starting_structure": "a calculated one from the Alexandria database"}, "ground_state": {"method": "r²SCAN", "program": "our DFT code", "energy_above_hull_meV_per_atom": 24, "magnetic_order": "ferromagnetic"}, "notes_on_the_results": {"notes": ["By Löwdin's projections, Co's d orbitals hold 7.74 electrons, and dxy + dx²−y² − (dxz + dyz)/2 − dz² is +0.05, with z along the axis of Vzz. These counts move charge from anions to cations, so they compare only between sites with like neighbours, and to about 0.03 electron. A positive imbalance makes Vzz more positive, but uneven p orbitals, which aren't counted, often outweigh it.", "The gradient at Ni1, Ni2 and Ni3 is less sure than the known error says. In our repeats of gradients over 0.3 × 10²¹ V/m² that passed our other checks, our DFT code's and VASP's sizes differed by over a quarter at 17 of 48 sites of Ni and 12 of 44 of Ir, against 4% of all others.", "At Ni1, Ni2 and Ni3, a coarser mesh of k-points may change the gradient by up to a quarter, or by 0.04 × 10²¹ V/m² where it is small.", "The remaining notes are on the crystal's structure and ground state.", "Another structure of this formula, one from Alexandria in space group Immm, lies 18 meV per atom below the crystal."]}, "run_times": {"this_property": ["Our DFT code, r²SCAN single point with electric field gradients, 2 runs (6 atoms, spin-polarised): 91 s (3,159 k-points) and 2.3 min (6,171 k-points) on 16 vCPUs (AMD EPYC).", "Our DFT code, r²SCAN single point (6 atoms, 1,458 k-points, spin-polarised): 39 s on 16 vCPUs (AMD EPYC).", "Together these used 71 vCPU-minutes."]}}